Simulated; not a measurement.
{"formula": "NpPuO6Br2", "space_group": "C2/m", "property": "orbital make-up of the electronic states", "method": {"name": "r²SCAN+U (U = 1 eV on Np and 1 eV on Pu), with Löwdin's projections of the states", "program": "dft", "known_error": "We haven't tested it with a U on an f shell, and without a U another choice of orbitals often changes a share by 10 to 60% of itself, and typically moves a centre by 0.1 eV, or by 0.3 for an early metal's d and 0.7 for a metal's p."}, "notes": ["The DFT code projects the states on free atoms' orbitals, made orthogonal by Löwdin's method, and our own script averages over energy, so counts and shares are approximate.", "The remaining notes are on the crystal's structure and ground state.", "r²SCAN+U can choose the wrong magnetic order, or give one to a crystal that really has none."], "caution": "The crystal's structure or ground state is in some doubt; see the notes after the results.", "structure": {"cell": {"a": 12.09, "b": 5.695, "c": 6.165, "beta": 90.66}, "sites": [["Np", "2a", 0, 0, 0], ["Pu", "2d", 0, 0.5, 0.5], ["Br", "4i", 0.2446, 0, 1.001], ["O", "4i", 0.3575, 0, 0.5059], ["O", "8j", 0.0006, 0.2299, 0.2172]], "relaxed_in": "r²SCAN+U (U = 1 eV on Np and 1 eV on Pu)", "starting_structure": "a calculated one from the Alexandria database"}, "values": {"filled_shells": null, "shares_at_the_fermi_level_percent": null}, "ground_state": {"method": "r²SCAN+U", "program": "dft", "energy_above_hull_meV_per_atom": 141, "magnetic_order": "ferrimagnetic", "kind_of_order_is_decided_in_this_method": false}, "notes_on_the_results": {"notes": ["A run for this analysis departs from the ground state's: a moment differs by 0.31 μB. So one of the two isn't converged, or they are in different states. For that reason its figures, which follow, don't count as the crystal's values. Filled states per atom, of the shells that this analysis covers, with their centre, and in brackets their mean energies around the 10% and the 90% mark: Np 6d, 1.7 electrons at −4.83 eV (−5.91 to −3.26); Np 5f, 4.0 electrons at −3.52 eV (−5.12 to −0.94); Pu 6d, 1.4 electrons at −5.27 eV (−5.90 to −3.52); Pu 5f, 4.8 electrons at −3.63 eV (−5.01 to −2.31); Br 4p, 5.0 electrons at −2.47 eV (−4.40 to −1.25); O 2p, 4.2 electrons at −4.40 eV (−5.73 to −2.59). Energies are from the Fermi level, and states are counted down to −12 eV. A shell may have gaps between its marks, and a little weight in a distant band can pull either one far out. The d shells of Np and Pu are wide enough to take in part of their neighbours' states, so their counts can be too high. The U lowers the filled states of the shell that it acts on and raises the empty ones, so these figures depend on its size. In reality the 5f states of Np and Pu are much changed by spin–orbit coupling and by correlation, which are left out, so their figures are only a rough guide.", "A run for this analysis departs from the ground state's: a moment differs by 0.31 μB. So one of the two isn't converged, or they are in different states. For that reason its figures, which follow, don't count as the crystal's values. States at the Fermi level, per eV and per atom of each element: Np 6d 0.001, Np 5f 2.658, Pu 6d 0.001, Pu 5f 0.120, Br 4p 0.054 and O 2p 0.002. So the states there are 91% Np 5f, 4% Pu 5f, 4% Br 4p and 1% in other orbitals. All the states, of both spins, per eV and atom: 0.291 at the Fermi level. Below it they average 0.169 over 0.3 eV and 0.156 over 1.5 eV, and above it 1.122 and 1.068. Averaged over about 0.1 eV, the curve that gives those means has 0.547 at its own Fermi level, so the figures at the Fermi level depend much on how the states are smeared and sampled. Within 1.5 eV of the Fermi level, and averaged over about 0.1 eV, that density is highest (2.08) at +1.35 eV. It is lowest (0.042) at −0.75 eV. The U lowers the filled states of the shell that it acts on and raises the empty ones, so these figures depend on its size. In reality the 5f states of Np and Pu are much changed by spin–orbit coupling and by correlation, which are left out, so their figures are only a rough guide.", "The remaining notes are on the crystal's structure and ground state.", "Started from a learned potential's guess instead, DFT relaxes the crystal into another form, with space group P-1 and 21.16 Å³ per atom, which is 11 meV per atom lower, and which the energy above the hull doesn't count.", "The ground state's moments on plutonium are the spins alone, without the orbital moments that spin–orbit coupling brings. The real moments on plutonium, and their order, may be quite different, or they may vanish.", "The magnetic order is undecided, since the lowest states are too close to rank with confidence.", "In its magnetic order, a distortion shifts atoms by up to 0.03 Å, which is averaged out in the structure that is given.", "The electrons with a U may settle in several states, and this is the lowest that a search found in this cell. An order of f orbitals can distort a crystal far more here than it really does.", "The crystal comes out as a metal with its U, which suits insulators: a U favours moments, and an order of charges or orbitals that would open a gap can be missed."]}, "run_times": {"this_property": ["r²SCAN+U single point with density of states, 2 runs (20 atoms, 792-point k-mesh for the density of states, spin-polarised): 9.6 min (108 k-points) and 14 min (450 k-points) on 16 vCPUs (Intel Xeon)."]}}